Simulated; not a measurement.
{"formula": "CsGaO2", "space_group": "Cmce", "property": "refractive index and optical absorption", "method": {"name": "r²SCAN by independent particles, moved to HSE06's gap, without excitons, local fields, phonons or spin–orbit coupling", "program": "dft", "known_error": "In our tests on 54 crystals with direct gaps over 1.2 eV, it missed the refractive index measured below the gap by 3% on average, while Abbe numbers were about a quarter too high, and absorption near the edge was often only half the measured."}, "notes": ["The remaining notes are on the crystal's structure and ground state.", "The gap in r²SCAN is typically 20 to 30% too narrow, by our tests."], "structure": {"cell": {"a": 5.913, "b": 12.77, "c": 8.165}, "sites": [["Cs", "8f", 0, 0.1712, 0.0744], ["Ga", "8f", 0, 0.0483, 0.6434], ["O", "8e", 0.25, 0.4014, 0.25], ["O", "8f", 0, 0.0927, 0.4219]], "relaxed_in": "r²SCAN", "starting_structure": "a guess, made by putting other elements into another crystal's structure, and relaxing or resizing it with learned potentials"}, "values": {"refractive_index_at_long_wavelengths": 1.73, "electronic_permittivity": 2.98, "refractive_index_at_589_nm": 1.75, "birefringence_at_long_wavelengths": 0.007, "birefringence_at_589_nm": 0.008, "abbe_number": 43, "onset_of_direct_absorption_at_1_per_μm_eV": 5.0, "onset_above_band_gap_eV": 0.24, "onset_of_direct_absorption_at_10_per_μm_eV": 5.76, "direct_absorption_at_589_nm_per_μm": 0, "efficiency_of_an_ideal_solar_cell_0.5_μm_thick_by_direct_absorption_percent": 0.0}, "ground_state": {"method": "r²SCAN", "program": "dft", "energy_above_hull_meV_per_atom": 0, "magnetic_order": "none"}, "notes_on_the_results": {"notes": ["Every transition is moved up by 1.05 eV, which makes the least direct gap 4.91 eV, as in HSE06. The band gap in HSE06 is 4.76 eV, and without phonons nothing is absorbed between the two.", "The transition across r²SCAN's least direct gap, at Γ, is forbidden or nearly so: its Kane energy 2|p|²/m is under 0.01 eV. The first transition at that point whose mean Kane energy is 1 eV or more lies 0.09 eV higher.", "The polarisations' onsets lie close together: their spread, from where one reaches 1 per μm to where all do, is 0.02 eV.", "Up to 12 eV, the mean ε₂, smoothed by 0.1 eV, has a peak of 2.8 at 8.8 eV.", "The onsets share the error of HSE06's gap. In our tests on crystals other than halides to which it gave 4 to 6 eV, HSE06 missed 14 measured band gaps by 0.4 eV on average, nearly always too narrow, and 28 edges of absorption by as much, either way."]}, "run_times": {"this_property": ["HSE06 single point with band energies (16 atoms, 32 k-points, bands at 1 k-point): 24 s on 16 vCPUs (Intel Xeon).", "r²SCAN single point with independent-particle optics (16 atoms, 72 k-points, 36-point k-mesh for the optics, 129 bands, k·p interpolation between the k-points): 94 s on 4 vCPUs (Intel Xeon).", "r²SCAN single point with independent-particle optics (16 atoms, 72 k-points, 1 k-point for the optics, 33 empty bands): 26 s on 4 vCPUs (Intel Xeon).", "Together these used 14 vCPU-minutes."]}}